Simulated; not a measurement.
{"subject": "Diffusion of one Ru adatom on two layers of pseudomorphic Ag on W(110)", "series": ["Adatoms on two layers of pseudomorphic Ag on W(110), in which the adatom changes", "Ru adatoms on W(110), with a pseudomorphic cap beneath them, in which the cap changes"], "substrate": "The cell has Ag₃₂W₄₈ and one adatom, in 10.95 × 10.95 Å at 109°, and is 24.4 Å high. It was cut from the bcc crystal (a = 3.162 Å in r²SCAN+rVV10), with close-packed rows along x, and its lowest 32 atoms are held. The added element's arrangement is a chosen model, begun on the sites that continue the metal's own stacking, and wasn't compared with others, such as mixed, clustered or misfitted ones. The clean slab was relaxed in each semilocal method, also from one random shake, after which it distorted by up to 0.55 Å in r²SCAN+rVV10 (which lowers the cell by 0.06 eV). Each method keeps its own lowest structure, and the others' began from r²SCAN+rVV10's. The lowest site's slab was also relaxed without its adatom. That found nothing lower in r²SCAN+rVV10, PBEsol and RPBE. No other reconstruction was tried, whatever the real face does.", "method": {"r²SCAN+rVV10": "Plane-wave PAW in the DFT code, with a cutoff of 450 eV (the middle of a smooth one), 3 × 3 k-points centred on Γ, Gaussian smearing of 0.15 eV extrapolated to zero, and a dipole correction. Spin is collinear, with a free moment. Each site and saddle is converged to 0.03 eV/Å on DFT's own forces, and each saddle's DFT curvature along its path is negative or nearly zero, unless a doubt says otherwise. Forces had an SCF tolerance of 1e-6 eV an atom, which is looser than the default. Each energy had the default, and the program's search for lower electronic states.", "PBEsol": "Converged in the same way at its own lattice constant (-0.2%), with a cutoff of 420 eV. Its points began at r²SCAN+rVV10's, and it had no search of its own for other sites or paths.", "RPBE": "Converged in the same way at its own lattice constant (+1.1%), with a cutoff of 420 eV. r²SCAN+rVV10's points didn't give its barriers, so it had a search of its own, from those paths.", "search": "The learned potential PET-MAD-S v1.6.0 and then PET-OMat-S v1.0.0, corrected to this case's 54 r²SCAN+rVV10 points, proposed the structures. From 9 unlike places it found 2 sites and traced 8 paths between sites, and 4 exchanges with one surface atom, of which DFT followed the lowest if it came within about 0.6 eV of the hops. Every energy here is DFT's, but which sites a saddle joins, and the stability of each point in other directions, rest on that corrected potential.", "left_out": "The energies have no zero-point or thermal part, and no spin–orbit coupling. The cell is neutral, and the surface has no defects but those named."}, "known_errors": ["No measurement on a strained, capped, alloyed or partly covered metal was compared. Against 87 measured barriers on flat faces, mostly of metals, r²SCAN+rVV10's median error is 26% (0.08 eV), more often too high than too low, which misses our mark of 20%. Between cases that share an adatom or a substrate and differ by over 0.1 eV, it has the right order in 169 of 186 pairs, with a mean error of 47% of the mean difference. The measurements have errors too, and those of different laboratories sometimes differ severalfold. On the 67 that all three have, the median errors are 25% in r²SCAN+rVV10, 26% in PBEsol and 19% in RPBE.", "Against 26 measured adsorption energies of metal atoms, nearly all on metals, r²SCAN+rVV10's median error is 26% (0.53 eV; always guessing the measured median gives 15%), and it binds too strongly in 21. That misses our mark of 10%.", "A harder search from other starts, begun on another potential, was made for 24 random cases of this sort. It changed none of 31 barriers by over 0.03 eV, and 2 more had a value in only one of the searches. Rearranged structures are only met by chance, and it met one over 0.1 eV below the usual search's lowest in 1 of those cases. In one its lowest site was 1.6 eV (20%) higher.", "In 15 random cases on flat metals, two more layers with a finer k-mesh and more vacuum changed barriers by a mean of 0.01 eV (2% of their mean size) and at most 0.03 eV, and adsorption energies by a mean of 0.04 eV (1% or less of their mean size) and at most 0.14 eV. In 1 case the larger cell gave no barrier. In one more the two cells' lowest sites were unlike structures, 2.8 eV apart.", "In 11 random cases on flat metals, a wider cell changed barriers by a mean of 0.01 eV (3% of their mean size) and at most 0.07 eV, and adsorption energies by a mean of 0.04 eV (1% of their mean size) and at most 0.11 eV. In one more the two cells' lowest sites were unlike structures, 1.1 eV apart."], "meanings": "An adsorption energy is from the clean slab and the free atom, and is negative where the atom binds. A barrier for hopping is the highest saddle on the lowest route that was found from the adatom's lowest site to a copy of it, less that site's energy. A structure counts as rearranged, and not as a site, if an atom of the slab has left its place, or if the adatom lies over 2 Å below where it would touch the slab from above (by covalent radii). In an exchange the adatom takes a surface atom's place, and that atom becomes the adatom. Its barrier also counts from the lowest site.", "doubts": ["Some of these results are doubtful; see the notes after them."], "energies_eV": {"barrier for hopping, in the easiest direction": {"RPBE": 0.319}, "barrier for exchange with a surface atom": {"r²SCAN+rVV10": 0.803, "PBEsol": 0.853, "RPBE": 0.468}, "adsorption energy": {"r²SCAN+rVV10": -2.9, "PBEsol": -3.396, "RPBE": -2.247}, "energy after an exchange, from the adatom's lowest site": {"r²SCAN+rVV10": -0.947}}, "not_found": ["The barrier for hopping in the easiest direction isn't given in r²SCAN+rVV10 and PBEsol, as a structure that it uses has a whole endless row of the surface slid along, which only so small a cell allows."], "agreement_between_methods": ["The adsorption energy spans 1.149 eV among these 3 methods, or 40% of their mean size.", "They agree on the sign of each energy that more than one of them gives."], "rates_per_second": {"about": "At 25, 100, 250 and 400 °C, for crossing one copy of that saddle from the site that its barrier counts from, by transition-state theory with no tunnelling or recrossing. Every method takes r²SCAN+rVV10's prefactors, which treat the adatom alone, on a held slab, as a quantum harmonic oscillator. The prefactors haven't been checked against measurements, and an error of 0.1 eV in a barrier changes a rate 49-fold at 25 °C and 5.6-fold at 400 °C.", "hopping, in the easiest direction": {"prefactor": "2.9e12, 2.9e12, 2.9e12, 2.9e12 (from vibrations of 2.7, 3.0 and 4.1 THz at the site, and 2.7 and 4.3 THz across the saddle)", "RPBE": "1.2e7, 1.4e8, 2.4e9, 1.2e10"}, "exchange with a surface atom": {"prefactor": "2.9e12, 2.9e12, 2.9e12, 2.9e12 (assumed to be that for hopping in the easiest direction, so these rates may be tenfold off or more)", "r²SCAN+rVV10": "7.7e-2, 4.1e1, 5.3e4, 2.8e6", "PBEsol": "1.1e-2, 8.7e0, 1.7e4, 1.2e6", "RPBE": "3.5e4, 1.4e6, 8.9e7, 9.0e8", "fastest_over_slowest": "3.2e6, 1.6e5, 5.1e3, 7.6e2"}}, "routes_in_r²SCAN+rVV10": {"barrier for exchange with a surface atom": "On the corrected potential the Ag atom that is pushed out ends 3.0 Å from where the adatom was, along [001]."}, "sites_and_saddles_in_r²SCAN+rVV10": {"lowest site": {"place": "a long bridge (the lattice's own site)", "nearest_neighbours_A": "2 Ag at 2.68, 1 Ag at 2.73, 1 Ag at 2.75", "height_over_the_clean_slab's_outermost_atom_A": 1.92, "most_displaced_atom_of_the_slab": "Ag, by 0.40 Å", "adatom's_Bader_charge_e": 0.11, "adatom's_Hirshfeld_moment_muB": 2.68, "cell's_moment_muB": 2.86, "change_in_the_work_function_eV": -0.13, "atoms_around_the_adatom_A": "Ru 0.00 0.00 0.00; Ag -1.27 -1.33 -1.95; Ag 1.25 1.48 -1.86; Ag 1.51 -1.30 -1.87; Ag -1.53 1.44 -1.78; Ag -0.23 0.29 -4.18"}, "saddle of the hop, whose barrier isn't given": {"energy_over_the_lowest_site_eV": 0.338, "place": "a short bridge", "nearest_neighbours_A": "2 Ag at 2.63, 1 Ag at 2.99, 1 Ag at 3.12", "height_over_the_clean_slab's_outermost_atom_A": 2.07, "most_displaced_atom_of_the_slab": "Ag, by 0.31 Å", "adatom's_Bader_charge_e": 0.13, "adatom's_Hirshfeld_moment_muB": 2.87, "cell's_moment_muB": 3.0, "change_in_the_work_function_eV": -0.19, "adatom's_rough_share_of_the_motion_along_the_path": 0.92, "atoms_around_the_adatom_A": "Ru 0.00 0.00 0.00; Ag -0.63 1.28 -2.21; Ag 0.51 -1.40 -2.17; Ag 2.08 1.07 -1.86; Ag -2.19 -1.22 -1.86; Ag 3.25 -1.41 -2.01; Ag -3.37 1.25 -2.05"}, "saddle of the exchange": {"energy_over_the_lowest_site_eV": 0.803, "nearest_neighbours_A": "1 Ag at 2.65, 3 Ag at 2.70", "height_over_the_clean_slab's_outermost_atom_A": 1.74, "most_displaced_atom_of_the_slab": "Ag, by 2.18 Å, with its neighbours 1 Ru at 2.65, 1 Ag at 2.72, 2 Ag at 2.74 Å", "adatom's_Bader_charge_e": 0.16, "adatom's_Hirshfeld_moment_muB": 2.78, "cell's_moment_muB": 2.97, "change_in_the_work_function_eV": -0.05, "adatom's_rough_share_of_the_motion_along_the_path": 0.34, "atoms_around_the_adatom_A": "Ru 0.00 0.00 0.00; Ag -1.53 -2.16 0.02; Ag 1.13 1.69 -1.77; Ag -1.63 1.33 -1.69; Ag 1.78 -1.03 -1.75; Ag -3.40 -1.11 -1.71; Ag 0.01 -3.58 -1.76; Ag -0.16 0.34 -3.98"}, "end of the exchange": {"energy_over_the_lowest_site_eV": -0.947, "nearest_neighbours_A": "1 Ag at 2.68, 1 Ag at 2.69, 1 Ag at 2.71, 1 Ag at 2.72, 2 Ag at 2.74, 2 Ag at 2.81, 1 Ag at 2.89", "height_over_the_clean_slab's_outermost_atom_A": -0.13, "most_displaced_atom_of_the_slab": "Ag, by 2.43 Å, with its neighbours 1 Ru at 2.68, 1 Ag at 2.75, 1 Ag at 2.82, 1 Ag at 2.83 Å", "place": "in the place of the atom that it pushed out", "adatom's_Bader_charge_e": 0.05, "adatom's_Hirshfeld_moment_muB": 1.75, "cell's_moment_muB": 2.03, "change_in_the_work_function_eV": -0.09, "atoms_around_the_adatom_A": "Ru 0.00 0.00 0.00; Ag -1.02 -1.32 2.10; Ag 0.35 1.39 -2.27; Ag 2.70 -0.11 0.20; Ag -1.13 2.47 0.17; Ag 0.53 -2.68 0.17; Ag -2.73 -0.06 0.24; Ag 1.37 -1.17 -2.15; Ag -1.37 -1.16 -2.17; Ag 1.60 2.40 0.13; Ag -2.38 1.39 -2.18; Ag -2.23 -2.76 0.10; Ag 3.10 1.36 -2.19"}, "other site 1": {"energy_over_the_lowest_site_eV": -0.002, "nearest_neighbours_A": "2 Ag at 2.68, 1 Ag at 2.74, 1 Ag at 2.75", "height_over_the_clean_slab's_outermost_atom_A": 1.92, "most_displaced_atom_of_the_slab": "Ag, by 1.36 Å, with its neighbours 1 Ru at 2.68, 1 Ag at 2.71, 1 Ag at 2.75, 2 Ag at 2.77, 1 Ag at 2.79, 1 Ag at 2.88, 1 Ag at 2.91, 1 Ag at 2.99 Å", "adatom's_Bader_charge_e": 0.11, "adatom's_Hirshfeld_moment_muB": 2.68, "cell's_moment_muB": 2.86, "change_in_the_work_function_eV": -0.13, "atoms_around_the_adatom_A": "Ru 0.00 0.00 0.00; Ag 1.26 1.32 -1.96; Ag -1.24 -1.49 -1.85; Ag -1.52 1.28 -1.88; Ag 1.53 -1.44 -1.78; Ag 0.22 -0.31 -4.18"}}, "in_the_other_searches": {"RPBE": {"lowest site": {"nearest_neighbours_A": "1 Ag at 2.74, 2 Ag at 2.75, 1 Ag at 2.76", "size_of_the_adatom's_moment_muB": 2.49}, "saddle of the easiest hop": {"nearest_neighbours_A": "1 Ag at 2.69, 1 Ag at 2.70, 1 Ag at 2.91, 1 Ag at 2.92", "size_of_the_adatom's_moment_muB": 2.62}}}, "clean_surface": {"work_function_eV": {"r²SCAN+rVV10": 4.32, "PBEsol": 4.43, "RPBE": 4.14}, "top_layer's_d_band_centre_from_the_Fermi_level_eV": {"r²SCAN+rVV10": {"Ag": -4.45}}}, "free_atom": {"moment_muB": {"r²SCAN+rVV10": 4.0, "PBEsol": 4.0, "RPBE": 4.0}}, "notes_on_the_results": {"doubts": ["r²SCAN+rVV10 converged on a lower minimum than the one given, which the search's last paths don't include, so it may have missed a lower site.", "The separate search in RPBE gave a lower barrier for exchange with a surface atom. Its saddle isn't quite r²SCAN+rVV10's, so the difference may be a missed path's, and not the functional's.", "At the other site 1 an atom far from the adatom has moved by 1.2 Å, so its energy probably depends on the cell's size."]}, "run_times": ["r²SCAN+rVV10 relaxation of a bulk metal in the DFT code (1 atoms): 9 s on 8 vCPUs (AMD EPYC).", "r²SCAN+rVV10 relaxation of a clean slab (80 atoms): 688 s on 16 vCPUs (AMD EPYC).", "search for sites and paths on the learned potential PET-MAD-S v1.6.0 (81 atoms): 797 s on 8 vCPUs (AMD EPYC).", "r²SCAN+rVV10 single points that steer the search in the DFT code, 16 runs (81 atoms): 479 to 1,147 s each on 16 vCPUs (AMD EPYC, AMD EPYC 9755, Intel Xeon, Intel Xeon 6975P-C).", "search for sites and paths on the learned potential PET-OMat-S v1.0.0, corrected to the DFT points so far, 14 runs (81 atoms): 421 to 1,219 s each on 16 vCPUs (AMD EPYC, Intel Xeon).", "search for sites and paths on the learned potential PET-OMat-S v1.0.0, corrected to the DFT points so far, 15 runs (81 atoms): 298 to 3,306 s each on 8 vCPUs (AMD EPYC, Intel Xeon).", "r²SCAN+rVV10 points that settle a minimum, and its search for lower states, in the DFT code, 3 runs (81 atoms): 1,004 to 2,523 s each on 16 vCPUs (AMD EPYC, Intel Xeon, Intel Xeon 6975P-C).", "r²SCAN+rVV10 points that settle a saddle, and its search for lower states, in the DFT code, 2 runs (81 atoms): 1,952 to 5,263 s each on 16 vCPUs (AMD EPYC 9755, Intel Xeon).", "r²SCAN+rVV10 single point of a clean slab, with the search for lower states, in the DFT code (80 atoms): 602 s on 16 vCPUs (AMD EPYC).", "r²SCAN+rVV10 states of a free atom in the DFT code (1 atoms): 40 s on 8 vCPUs (AMD EPYC).", "r²SCAN+rVV10 single points for the adatom's vibrations in the DFT code, 2 runs (81 atoms): 1,389 to 2,671 s each on 16 vCPUs (AMD EPYC, Intel Xeon).", "PBEsol relaxation of a bulk metal in the DFT code (1 atoms): 8 s on 8 vCPUs (AMD EPYC).", "PBEsol relaxation of a clean slab, 2 runs (80 atoms): 49 to 289 s each on 16 vCPUs (AMD EPYC).", "PBEsol single point of a clean slab, with the search for lower states, in the DFT code (80 atoms): 658 s on 16 vCPUs (Intel Xeon).", "PBEsol states of a free atom in the DFT code (1 atoms): 14 s on 8 vCPUs (AMD EPYC).", "PBEsol points that settle a saddle, and its search for lower states, in the DFT code, 2 runs (81 atoms): 452 to 1,160 s each on 16 vCPUs (AMD EPYC, Intel Xeon).", "PBEsol points that settle a minimum, and its search for lower states, in the DFT code, 2 runs (81 atoms): 452 to 876 s each on 16 vCPUs (AMD EPYC, Intel Xeon).", "RPBE relaxation of a bulk metal in the DFT code (1 atoms): 7 s on 8 vCPUs (AMD EPYC).", "RPBE relaxation of a clean slab, 2 runs (80 atoms): 112 to 458 s each on 16 vCPUs (AMD EPYC).", "RPBE single point of a clean slab, with the search for lower states, in the DFT code (80 atoms): 1,004 s on 16 vCPUs (Intel Xeon).", "RPBE states of a free atom in the DFT code (1 atoms): 16 s on 8 vCPUs (AMD EPYC).", "RPBE points that settle a saddle, and its search for lower states, in the DFT code, 11 runs (81 atoms): 523 to 2,222 s each on 16 vCPUs (AMD EPYC, AMD EPYC 9755, Intel Xeon, Intel Xeon 6975P-C).", "RPBE points that settle a minimum, and its search for lower states, in the DFT code, 9 runs (81 atoms): 381 to 2,808 s each on 16 vCPUs (AMD EPYC, Intel Xeon, Intel Xeon 6975P-C).", "RPBE single points that steer the search in the DFT code, 18 runs (81 atoms): 150 to 741 s each on 16 vCPUs (AMD EPYC, AMD EPYC 9755, Intel Xeon, Intel Xeon 6975P-C).", "r²SCAN+rVV10 points that settle a minimum, and its search for lower states, in the DFT code (81 atoms): 87 s on one H100.", "r²SCAN+rVV10 points that settle a saddle, and its search for lower states, in the DFT code (81 atoms): 83 s on one H100.", "r²SCAN+rVV10 single points for the adatom's vibrations in the DFT code (81 atoms): 55 s on one H100.", "RPBE single points that steer the search in the DFT code, 13 runs (81 atoms): 12 to 28 s each on one H100.", "RPBE points that settle a minimum, and its search for lower states, in the DFT code, 6 runs (81 atoms): 36 to 70 s each on one H100.", "RPBE points that settle a saddle, and its search for lower states, in the DFT code, 10 runs (81 atoms): 37 to 106 s each on one H100.", "r²SCAN+rVV10 relaxation of a clean slab (80 atoms): 15 s on one H100.", "r²SCAN+rVV10 single point of a clean slab, with the search for lower states, in the DFT code (80 atoms): 40 s on one H100.", "PBEsol relaxation of a clean slab (80 atoms): 14 s on one H100.", "PBEsol single point of a clean slab, with the search for lower states, in the DFT code (80 atoms): 22 s on one H100.", "RPBE relaxation of a clean slab (80 atoms): 15 s on one H100.", "RPBE single point of a clean slab, with the search for lower states, in the DFT code (80 atoms): 23 s on one H100."]}